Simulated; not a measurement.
{"formula": "Sc3CoGe2", "space_group": "Pnma", "property": "orbital make-up of the electronic states", "method": {"name": "r²SCAN, with Löwdin's projections of the states", "program": "our DFT code", "known_error": "In our tests on 61 crystals, our DFT code and VASP agreed within 0.05 eV on a centre and 1 point on a share nine times in ten, but another choice of orbitals often changes a share by 10 to 60% of itself, and typically moves a centre by 0.1 eV, or by 0.3 for an early metal's d and 0.7 for a metal's p."}, "notes": ["Our DFT code projects the states on free atoms' orbitals, made orthogonal by Löwdin's method, and our own script averages over energy, so counts and shares are approximate.", "A shell's centre is the mean energy of the middle 80% of its filled states, over all its element's atoms, and its marks are the means around their 10% and 90% points. Its count includes its share of the bonds, so a formally empty shell has one too.", "Energies are from the Fermi level, and states are counted down to −12 eV, or −17 for Sc 3d, Ge 4s and Ge 4p. A shell may have gaps between its marks, so its centre is a mean and needn't be a level. Weight in a distant band can pull a mark far out, and the centre too.", "Densities of states are of both spins, and are converged to about 5%, except beside narrow peaks and in dips. Those at the Fermi level are averaged over about 0.1 eV, so beside a steep edge they take in its tail.", "The rest of the states lies in shells that aren't named, such as most elements' outer s, or in no orbital, as between the atoms. Most metals' empty p shells aren't projected on, so their neighbours' counts and shares take in part of that weight.", "The d shell of Sc is wide enough to take in part of the neighbours' states, so its weight in the filled states and at the Fermi level can be too high.", "The remaining notes are on the crystal's structure and ground state.", "r²SCAN puts the magnetic metals Cr, Fe and Co too low in energy beside many of their compounds, so one that has been made can seem unstable, most of all where that element is among its competing phases.", "r²SCAN can give a metal moments that are too large, or that the real one lacks, and can choose the wrong order."], "caution": "The crystal's structure or ground state is in some doubt; see the notes after the results.", "structure": {"cell": {"a": 10.823, "b": 4.046, "c": 10.054}, "sites": [["Sc", "4c", 0.0511, 0.25, 0.1345], ["Sc", "4c", 0.231, 0.25, 0.8035], ["Sc", "4c", 0.3672, 0.25, 0.0653], ["Co", "4c", 0.1246, 0.25, 0.3816], ["Ge", "4c", 0.316, 0.25, 0.5043], ["Ge", "4c", 0.4935, 0.25, 0.8236]], "relaxed_in": "r²SCAN", "starting_structure": "a calculated one from the Alexandria database"}, "values": {"filled_shells": {"Sc 3d": {"electrons_per_atom": 1.8, "centre_eV": -1.89, "lower_mark_eV": -5.6, "upper_mark_eV": -0.4}, "Co 3d": {"electrons_per_atom": 7.9, "centre_eV": -1.93, "lower_mark_eV": -3.3, "upper_mark_eV": -0.7}, "Ge 4s": {"electrons_per_atom": 1.4, "centre_eV": -8.87, "lower_mark_eV": -9.7, "upper_mark_eV": -6.3}, "Ge 4p": {"electrons_per_atom": 3.4, "centre_eV": -2.65, "lower_mark_eV": -4.4, "upper_mark_eV": -0.8}}, "states_at_the_fermi_level_per_eV_per_atom": 0.43, "mean_states_per_eV_per_atom_in_ranges_from_the_fermi_level": {"−1.5 to 0 eV": 0.79, "−0.3 to 0 eV": 0.41, "0 to 0.3 eV": 0.53, "0 to 1.5 eV": 0.74}, "shares_at_the_fermi_level_percent": {"Sc 3d": 57, "Co 3d": 21, "Ge 4p": 13, "the rest": 9}, "states_at_the_fermi_level_per_eV_per_atom_of_its_element": {"Sc 3d": 0.49, "Co 3d": 0.54, "Ge 4s": 0.006, "Ge 4p": 0.17}}, "ground_state": {"method": "r²SCAN", "program": "our DFT code", "energy_above_hull_meV_per_atom": 44, "magnetic_order": "ferrimagnetic", "kind_of_order_is_decided_in_this_method": false}, "notes_on_the_results": {"notes": ["Within 1.5 eV of the Fermi level the density of states, per eV and atom and averaged over about 0.1 eV, is highest (1.10) at the lower end of that range. Within 1.5 eV of the Fermi level it is lowest (0.40) at −0.10 eV.", "The remaining notes are on the crystal's structure and ground state.", "The magnetic order is undecided, since the lowest states are too close to rank with confidence."]}, "run_times": {"this_property": ["Our DFT code, r²SCAN single point with density of states (24 atoms, 144 k-points, 672-point k-mesh for the density of states, spin-polarised): 3.5 min on 16 vCPUs (AMD EPYC)."]}}